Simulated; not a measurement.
{"formula": "Li2ScTiS4", "space_group": "P2/m", "property": "electric field gradients and quadrupole couplings", "method": {"name": "r²SCAN", "program": "dft", "known_error": "These runs use the DFT code's usual PAW data, as the ground state did."}, "notes": ["The gradients are for atoms at rest. Vzz is the tensor's principal value of largest size. A coupling is the size of eQVzz/h, for the isotope's tabulated quadrupole moment Q (Stone, IAEA, INDC(NDS)-0833, 2021). A site's number counts its element's sites in the structure's order.", "The gradients are those of the magnetic state, whose order, uneven filling of the orbitals or slight distortion can give a site a gradient or an asymmetry that the structure's symmetry forbids. Where it makes a site's atoms differ, the largest is given. An NQR line leaves out the hyperfine field of that order, which would split it.", "The remaining notes are on the crystal's structure and ground state.", "Without a U, r²SCAN can turn an insulating sulfide or selenide with moments into a metal, as r²SCAN did GaV₄S₈ in our tests, though most such metals had no gap in HSE06 either.", "r²SCAN can give a metal moments that are too large, or that the real one lacks, and can choose the wrong order."], "caution": "Some of these results are doubtful; see the notes after them.", "values": {"sites": {"Li1": {"Vzz_1e21_V_per_m2": -0.01}, "Li2": {"Vzz_1e21_V_per_m2": -0.01}, "Sc": {"Vzz_1e21_V_per_m2": 0.28, "asymmetry": 0.97, "isotope": "45Sc", "quadrupole_coupling_size_MHz": 1.49, "highest_NQR_line_MHz": 0.286}, "Ti": {"Vzz_1e21_V_per_m2": -5.26, "asymmetry": 0.27, "isotope": "49Ti", "quadrupole_coupling_size_MHz": 31.4, "highest_NQR_line_MHz": 6.68}, "S1": {"Vzz_1e21_V_per_m2": 1.89, "asymmetry": 0.5, "isotope": "33S", "quadrupole_coupling_size_MHz": 3.17, "highest_NQR_line_MHz": 1.65}, "S2": {"Vzz_1e21_V_per_m2": -1.28, "asymmetry": 0.04, "isotope": "33S", "quadrupole_coupling_size_MHz": 2.14, "highest_NQR_line_MHz": 1.07}}}, "structure": {"cell": {"a": 6.258, "b": 3.607, "c": 6.426, "beta": 109}, "sites": [["Li", "1a", 0, 0, 0], ["Li", "1e", 0.5, 0.5, 0], ["Sc", "1f", 0, 0.5, 0.5], ["Ti", "1g", 0.5, 0, 0.5], ["S", "2m", 0.2536, 0, 0.7408], ["S", "2n", 0.2622, 0.5, 0.2649]], "relaxed_in": "r²SCAN", "starting_structure": "a calculated one from the Alexandria database"}, "ground_state": {"method": "r²SCAN", "program": "dft", "energy_above_hull_meV_per_atom": 24, "magnetic_order": "ferromagnetic", "kind_of_order_is_decided_in_this_method": false}, "notes_on_the_results": {"notes": ["At Li1, Li2, Ti, S1 and S2, a coarser mesh of k-points may change the gradient by up to a quarter, or by 0.04 × 10²¹ V/m² where it is small.", "At Li1 the asymmetry comes out as 0.18, and 7Li's coupling and highest NQR line as 0.005 and 0.0025 MHz. Only Vzz is given as a value, and it shows only that the gradient is near zero, since in a metal so small a one may be mostly the k-mesh's noise.", "At Li2 the asymmetry comes out as 0.78, and 7Li's coupling and highest NQR line as 0.0088 and 0.0048 MHz. Only Vzz is given as a value, and it shows only that the gradient is near zero, since in a metal so small a one may be mostly the k-mesh's noise.", "Where the asymmetry is near 1, Vzz's sign and axis say little.", "The remaining notes are on the crystal's structure and ground state.", "The magnetic order is undecided, since the lowest states are too close to rank with confidence."]}, "run_times": {"this_property": ["r²SCAN single point with electric field gradients (8 atoms, 2,904 k-points, spin-polarised): 96 s on 16 vCPUs (Intel Xeon).", "r²SCAN single point with electric field gradients on a coarser k-mesh as a check (8 atoms, 1,400 k-points, spin-polarised): 3.7 min on 4 vCPUs (Intel Xeon).", "Together these used 40 vCPU-minutes."]}}